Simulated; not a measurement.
{"material": "amorphous Ga₂₈Si₂₀Ge₈Se₄₄", "nominal_atomic_percent": {"Ga": 28.0, "Ge": 8.0, "Se": 44.0, "Si": 20.0}, "how_its_cells_were_made": "A learned potential (a NEP) cooled 6 melts of about 100 atoms (starting temperature 1200 K) at 0.7 K/ps, under 0.3 GPa, and another, PET-MAD, annealed them. VASP, in r²SCAN+rVV10 without spin, then relaxed each glass's atoms and volume at 0 K. The melts were cooled under a load, which was chosen to bring six trial glasses near their measured densities. So fast a quench leaves more disorder than a real glass has, and the composition may really crystallise or unmix.", "cell": "Number 2 of 6. One cell's values scatter about the glass's.", "atoms_in_the_cell": {"Ga": 28, "Ge": 8, "Se": 44, "Si": 20}, "structure": {"method": "A learned potential's quench, last relaxed in r²SCAN+rVV10 by our DFT code.", "cubic_cell_side_angstrom": 13.544, "positions_angstrom": {"Ga": [[12.8, 2.66, 4.82], [11.98, 10.74, 2.34], [4.49, 9.84, 12.76], [7.27, 12.32, 13.26], [1.29, 9.19, 10.18], [13.17, 5.77, 6.99], [9.73, 4.41, 3.08], [3.68, 8.62, 6.85], [4.56, 2.06, 5.65], [12.29, 2.35, 9.69], [10.5, 12.9, 5.25], [3.95, 2.13, 11.6], [3.53, 5.73, 9.41], [5.52, 8.77, 9.67], [7.53, 1.64, 3.08], [11.93, 4.53, 13.46], [1.42, 12.94, 1.8], [1.49, 4.79, 12.28], [2.23, 3.0, 8.39], [4.25, 6.49, 0.69], [12.5, 7.58, 4.26], [10.22, 4.53, 8.46], [6.06, 4.77, 3.85], [12.88, 11.8, 12.52], [4.41, 9.56, 2.69], [11.13, 12.62, 8.65], [9.84, 1.5, 0.26], [8.03, 0.89, 7.0]], "Ge": [[11.43, 7.57, 7.49], [0.51, 10.4, 6.35], [6.97, 13.13, 10.95], [11.1, 7.85, 9.91], [6.94, 8.87, 2.52], [12.54, 7.77, 0.11], [1.28, 12.8, 6.71], [13.17, 7.79, 11.2]], "Se": [[6.63, 6.93, 0.73], [0.04, 5.51, 4.6], [2.29, 2.47, 6.01], [5.12, 1.12, 3.37], [9.96, 3.49, 5.24], [12.32, 3.39, 7.46], [2.93, 11.57, 3.34], [3.81, 5.59, 12.07], [8.12, 10.2, 0.46], [9.42, 9.48, 10.38], [3.85, 4.82, 2.7], [9.1, 6.87, 7.01], [6.16, 3.77, 5.97], [8.49, 2.72, 12.28], [7.86, 5.89, 10.65], [8.52, 13.48, 1.54], [1.57, 12.1, 13.12], [6.51, 7.07, 4.53], [4.46, 3.37, 9.5], [7.57, 3.93, 2.11], [12.83, 12.93, 2.84], [4.74, 10.71, 6.35], [12.39, 13.51, 6.79], [5.59, 0.57, 7.42], [13.24, 11.32, 10.04], [5.26, 2.56, 0.09], [11.2, 2.98, 1.7], [10.14, 6.88, 3.19], [6.87, 11.27, 9.34], [8.25, 2.65, 8.68], [3.05, 8.6, 0.82], [0.48, 5.32, 0.86], [11.72, 0.5, 12.5], [10.34, 6.53, 13.28], [3.11, 8.11, 4.48], [9.14, 12.24, 7.29], [1.61, 2.2, 12.11], [4.8, 12.27, 13.53], [11.4, 10.3, 0.01], [8.51, 9.86, 4.78], [1.82, 1.83, 2.13], [0.23, 8.99, 2.58], [1.42, 8.55, 7.73], [5.14, 7.03, 7.94]], "Si": [[11.77, 4.21, 11.09], [1.31, 12.89, 9.22], [8.59, 1.31, 10.49], [10.68, 10.64, 4.41], [3.93, 2.54, 1.89], [3.42, 12.07, 9.88], [6.68, 8.81, 12.89], [10.17, 5.91, 10.95], [8.72, 7.57, 4.91], [9.08, 1.37, 4.91], [11.96, 9.3, 5.88], [7.57, 8.17, 10.81], [1.0, 1.59, 9.89], [1.6, 9.88, 4.24], [4.62, 13.37, 11.4], [10.79, 0.63, 10.37], [3.54, 9.85, 10.58], [1.29, 5.24, 8.61], [5.01, 12.0, 8.18], [0.08, 5.55, 10.57]]}}, "density": {"method": "The volume that VASP's r²SCAN+rVV10 gave after the learned potential's quench.", "known_error": "It was about 4% under the measured density in 32 chalcogenide glasses and films.", "g_per_cm3": 4.39}, "thermal_conductivity": {"method": "Calculated by the harmonic theory of Allen and Feldman, in r²SCAN+rVV10 without spin, by our plane-wave PAW DFT code. That relaxed the cell's atoms again at its volume, to 0.003 eV/Å, and found its force constants by perturbation theory, at 420 eV and Γ. They were interpolated to 4×4×4 wavevectors, with the long-ranged forces of the Born charges. A mode's diffusivity sums its couplings to the others by the heat flux, and we gave that sum's delta function a Gaussian's standard deviation of 0.51 meV, which is four spacings of the lower half of the modes. The modes have Bose–Einstein statistics, and the structure is frozen at every temperature. Anharmonicity, the long free paths of sound waves, any electrons' heat and a film's interfaces are left out.", "known_error": "It usually reads low, and it failed its check on changes. For about 35 chalcogenide glasses and films at room temperature, it gave a median of about 0.75 of the measured value, and 0.6 to 1.15 for eight in ten. Most bulk selenides read about 0.7, as did Ge₂Sb₂Te₅, the best-measured film, while one laboratory's films and two Te-rich glasses mostly read high. It followed the changes among bulk Ge–Ga–Se glasses, but among like tellurides it did worse than assuming none. Other temperatures are unchecked, and many such glasses soften or crystallise below 600 K.", "at_300_k_w_per_m_k": 0.244, "along_x_y_and_z_at_300_k_w_per_m_k": [0.238, 0.24, 0.254], "by_temperature_w_per_m_k": {"100 K": 0.208, "150 K": 0.228, "200 K": 0.237, "250 K": 0.241, "300 K": 0.244, "400 K": 0.247, "500 K": 0.248, "600 K": 0.249}}, "dielectric_response": {"method": "Perturbation theory in r²SCAN+rVV10 by our DFT code, on one shifted k-point, with the ions' part from the harmonic modes at Γ. One soft mode can dominate that part in a cell.", "known_error": "These weren't checked against measurements, and defect levels in a quenched cell's gap can inflate them. In 99 chalcogenide cells the electronic constant was a median 6% above that of a method in VASP, and the static one 9%. In this cell, the program warned that the k-points may be too few for this response.", "electronic_dielectric_constant": 9.26, "static_dielectric_constant": 14.3, "mean_born_charges_e": {"Ga": 2.21, "Ge": 0.99, "Se": -1.93, "Si": 0.76}}, "run_times": ["r²SCAN+rVV10 relaxation, perturbation theory with a field and Allen–Feldman sums in our DFT code (100 atoms): 2,372 s on 16 vCPUs (AMD EPYC)."]}